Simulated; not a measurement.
{"formula": "LaMgZn", "space_group": "Pmma", "property": "Bader charges", "method": {"name": "r²SCAN, with Bader's analysis of the density", "program": "our DFT code", "known_error": "In our tests on over 100 crystals, our DFT code's and VASP's mean charges of an element differed by 0.01 e in the median, and by about 0.3 e at most, in perchlorates, where our DFT code's match a calculation with all the electrons."}, "notes": ["A Bader charge is not an oxidation state: in a salt it's usually smaller, and in an alloy it also counts how the atoms share the space.", "Our own script averages the atoms' charges, and gives any maximum of the density on a bond between two like atoms of a non-metal or metalloid to those atoms.", "Electrons between the atoms, as in an electride, count as an atom's unless the density has a maximum there."], "caution": "Some of these results are doubtful; see the notes after them.", "structure": {"cell": {"a": 5.049, "b": 3.467, "c": 8.706}, "sites": [["La", "2e", 0.25, 0, 0.2168], ["Mg", "2f", 0.25, 0.5, 0.585], ["Zn", "2f", 0.25, 0.5, 0.9105]], "relaxed_in": "r²SCAN", "starting_structure": "a calculated one from the Alexandria database"}, "values": {"mean_charges_e": {"La": 0.98, "Mg": null, "Zn": -1.09}, "mean_basin_volumes_Å3": {"La": 26.9, "Mg": 18.5, "Zn": 27.0}, "electrons_outside_the_atoms_per_formula_unit": null}, "ground_state": {"method": "r²SCAN", "program": "our DFT code", "energy_above_hull_meV_per_atom": 69, "magnetic_order": "none"}, "notes_on_the_results": {"notes": ["The density has maxima away from the nuclei, whose 0.37 electrons per formula unit belong to no atom.", "Some are so faint that a small change of the density could remove them. Mg has +0.48 e with them and about +0.11 without, so its charge is not settled.", "The basins leave out 5% of the cell, where the density is under 0.001 electrons per bohr³ or belongs to no atom.", "The remaining notes are on the crystal's structure and ground state.", "The crystal lies 69 meV per atom above another structure of this formula, one built by analogy with a form of YMgZn, in space group P-62m."]}, "run_times": {"this_property": ["Our DFT code, r²SCAN single point with Bader charges (6 atoms, 560 k-points): 42 s on 4 vCPUs (Intel Xeon)."]}}